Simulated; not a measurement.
{"formula": "AgGa8Al6", "space_group": "P-3", "property": "plasma frequency and Fermi velocity", "method": {"name": "r²SCAN", "program": "The DFT code and BoltzTraP2 26.3.1", "known_error": "In our tests on 28 metals, its plasma frequencies missed the measured ones by 13% in the median and were mostly too high, most of all in the magnets Fe and FeSn, at 1.7 and 2.6 times the measured."}, "notes": ["The sums over the Fermi surface are at 300 K, without spin–orbit coupling. The plasma frequency is Drude's, unscreened. All electrons are taken to have one mean free path λ, which isn't calculated. Correlations that make electrons heavier are left out."], "caution": "Some of these results are doubtful; see the notes after them.", "values": {"plasma_frequency_eV": 6.55, "rms_fermi_velocity_1e5_m_per_s": 9.77, "resistivity_times_mean_free_path_1e-16_ohm_m2": 11.9, "lowest_plasma_frequency_eV": 5.82, "highest_plasma_frequency_eV": 7.81, "resistivity_times_mean_free_path_along_best_axis_1e-16_ohm_m2": 8.7, "resistivity_times_mean_free_path_along_worst_axis_1e-16_ohm_m2": 14.7}, "structure": {"cell": {"a": 7.071, "c": 6.268}, "sites": [["Ag", "1a", 0, 0, 0], ["Ga", "2d", "1/3", "2/3", 0.1098], ["Ga", "6g", 0.0247, 0.3441, 0.394], ["Al", "6g", 0.0527, 0.3708, 0.8321]], "relaxed_in": "r²SCAN", "starting_structure": "a calculated one from the Alexandria database"}, "ground_state": {"method": "r²SCAN", "program": "dft", "energy_above_hull_meV_per_atom": 122, "magnetic_order": "none"}, "notes_on_the_results": {"notes": ["The plasma frequency is 5.82 eV in the ab plane and 7.81 along c, with a root mean square of 6.55. On their own k-mesh, these sums have 0.31 states per eV and atom at the Fermi level.", "The resistivity times λ is 14.7 × 10⁻¹⁶ Ω m² in the ab plane and 8.70 along c, with a harmonic mean of 11.9.", "These figures aren't quite converged: between the two densest k-meshes that were used, the lowest, the middle and the highest plasma frequency differ by 0.16, 0.16 and 0.30 eV, and their root mean square by 3%.", "A check of the slopes at some points suggests that the interpolation makes the plasma frequency about 4% too low."]}, "run_times": {"this_property": ["r²SCAN single point with band energies, 18 runs (15 atoms, 180 k-points): from 12 s (bands at 320 k-points) to 3.9 min (bands at 1,480 k-points) on 16 vCPUs, summing to 15 min.", "BoltzTraP2, band interpolation and Boltzmann transport, 5 runs (15 atoms): from 10 s (9 bands, 58 irreducible k-points) to 68 s (10 bands, 3,136 irreducible k-points) on 4 vCPUs (AMD EPYC), summing to 2.1 min.", "BoltzTraP2, band interpolation and Boltzmann transport (15 atoms, 10 bands, 10,364 irreducible k-points): 5.4 min on 32 vCPUs (Intel Xeon).", "Together these used 6.9 vCPU-hours."]}}